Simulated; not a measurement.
{"formula": "MgRuSi4", "space_group": "I4/mcm", "property": "Mössbauer parameters", "of": {"nucleus": "99Ru"}, "method": {"name": "r²SCAN", "program": "dft", "known_error": "In our tests its isomer shifts missed 11 measured ones by 0.06 mm/s on average, of a range of 1.9."}, "notes": ["The parameters are for atoms at rest. Velocities are for the γ ray of 89.4 keV. The coupling is eQVzz, for the excited level's tabulated quadrupole moment Q of +231 mb (Stone, IAEA, INDC(NDS)-0833, 2021).", "The isomer shift is against Ru metal, from the density at the nucleus by a straight line that is fitted to the measured shifts of 11 sites. Four of those are complex ions, which we calculated in salts of our own choice. We haven't compared this nucleus's calculated couplings with measured ones."], "values": {"sites": {"Ru": {"isomer_shift_mm_per_s": -0.22, "quadrupole_coupling_mm_per_s": 0.16, "Vzz_1e21_V_per_m2": 2.06, "asymmetry": 0, "Vzz_axis": "along c (towards a neighbouring Mg)"}}}, "structure": {"cell": {"a": 5.971, "c": 10.435}, "sites": [["Mg", "4c", 0, 0, 0], ["Ru", "4a", 0, 0, 0.25], ["Si", "16l", 0.1421, 0.6421, 0.151]], "relaxed_in": "r²SCAN", "starting_structure": "a calculated one from the Alexandria database"}, "ground_state": {"method": "r²SCAN", "program": "dft", "energy_above_hull_meV_per_atom": 135, "magnetic_order": "none"}, "notes_on_the_results": {"notes": ["By Löwdin's projections, Ru's d orbitals hold 7.60 electrons, and dxy + dx²−y² − (dxz + dyz)/2 − dz² is −0.27, with z along the axis of Vzz. These counts move charge from anions to cations, so they compare only between sites with like neighbours, and to about 0.03 electron. A positive imbalance makes Vzz more positive, but uneven p orbitals, which aren't counted, often outweigh it."]}, "run_times": {"this_property": ["r²SCAN single point with electric field gradients (12 atoms, 972 k-points): 8 s on 16 vCPUs (Intel Xeon).", "r²SCAN single point with electric field gradients (12 atoms, 600 k-points): 11 s on 4 vCPUs (AMD EPYC).", "r²SCAN single point (12 atoms, 600 k-points): 15 s on 4 vCPUs (AMD EPYC).", "Together these used 3.9 vCPU-minutes."]}}